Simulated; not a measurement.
{"formula": "Cu4Au5Ga", "space_group": "P4/mmm", "property": "electric field gradients and quadrupole couplings", "method": {"name": "r²SCAN", "program": "dft", "known_error": "These runs use's own PAW data, which differ from the ground state's."}, "notes": ["The gradients are for atoms at rest. Vzz is the tensor's principal value of largest size. A coupling is the size of eQVzz/h, for the isotope's tabulated quadrupole moment Q (Stone, IAEA, INDC(NDS)-0833, 2021). A site's number counts its element's sites in the structure's order.", "Spin–orbit coupling is left out, which can move the gradients at and beside Au. In our tests it moved some heavy elements' by next to nothing, and Bi's in Bi₂Se₃ by over half."], "caution": "Some of these results are doubtful; see the notes after them.", "values": {"sites": {"Cu1": {"Vzz_1e21_V_per_m2": 0.14, "asymmetry": 0.0, "isotope": "63Cu", "quadrupole_coupling_size_MHz": 0.77, "highest_NQR_line_MHz": 0.385}, "Cu2": {"Vzz_1e21_V_per_m2": 0.71, "asymmetry": 0.0, "isotope": "63Cu", "quadrupole_coupling_size_MHz": 3.77, "highest_NQR_line_MHz": 1.88}, "Au1": {"Vzz_1e21_V_per_m2": -5.04, "asymmetry": 0.0, "Vzz_axis": "along c (towards a neighbouring Au)", "isotope": "197Au", "quadrupole_coupling_size_MHz": 66.6, "highest_NQR_line_MHz": 33.3}, "Au2": {"Vzz_1e21_V_per_m2": -4.18, "asymmetry": 0.0, "Vzz_axis": "along c (towards a neighbouring Au)", "isotope": "197Au", "quadrupole_coupling_size_MHz": 55.2, "highest_NQR_line_MHz": 27.6}, "Au3": {"Vzz_1e21_V_per_m2": -1.92, "asymmetry": 0.0, "Vzz_axis": "along c (towards a neighbouring Au)", "isotope": "197Au", "quadrupole_coupling_size_MHz": 25.4, "highest_NQR_line_MHz": 12.7}, "Ga": {"Vzz_1e21_V_per_m2": -2.18, "asymmetry": 0.0, "isotope": "69Ga", "quadrupole_coupling_size_MHz": 9.0, "highest_NQR_line_MHz": 4.5}}}, "structure": {"cell": {"a": 3.157, "c": 14.992}, "sites": [["Cu", "2g", 0, 0, 0.0973], ["Cu", "2g", 0, 0, 0.2913], ["Au", "1c", 0.5, 0.5, 0], ["Au", "2h", 0.5, 0.5, 0.1945], ["Au", "2h", 0.5, 0.5, 0.3918], ["Ga", "1b", 0, 0, 0.5]], "relaxed_in": "r²SCAN", "starting_structure": "a calculated one from the Alexandria database"}, "ground_state": {"method": "r²SCAN", "program": "dft", "energy_above_hull_meV_per_atom": 41, "magnetic_order": "none"}, "notes_on_the_results": {"notes": ["By Löwdin's projections in the DFT code, Au1's d orbitals hold 9.77 electrons, and dxy + dx²−y² − (dxz + dyz)/2 − dz² is +0.01, with z along the axis of Vzz; Au2's d orbitals hold 9.77 electrons, and dxy + dx²−y² − (dxz + dyz)/2 − dz² is +0.01, with z along the axis of Vzz; Au3's d orbitals hold 9.69 electrons, and dxy + dx²−y² − (dxz + dyz)/2 − dz² is 0.00, with z along the axis of Vzz. These counts move charge from anions to cations, so they compare only between sites with like neighbours, and to about 0.03 electron. A positive imbalance makes Vzz more positive, but uneven p orbitals, which aren't counted, often outweigh it.", "The gradient at Au1, Au2 and Au3 is less sure than the known error says. Those of linear gold(I) were 11 to 38% too small, and those of square-planar gold(III) up to 1.9 mm/s off, most of all where the measured one is near zero.", "At Cu1, Cu2 and Ga, a coarser mesh of k-points may change the gradient by up to a quarter, or by 0.04 × 10²¹ V/m² where it is small.", "The remaining notes are on the crystal's structure and ground state.", "The crystal's relaxation moved far from the starting structure."]}, "run_times": {"this_property": ["r²SCAN single point with electric field gradients (10 atoms, 2,592 k-points): 4.1 min on 4 vCPUs (Intel Xeon).", "r²SCAN single point with electric field gradients on a coarser k-mesh as a check (10 atoms, 1,176 k-points): 87 s on 4 vCPUs (Intel Xeon).", "r²SCAN single point (10 atoms, 576 k-points): 30 s on 4 vCPUs (AMD EPYC).", "Together these used 24 vCPU-minutes."]}}